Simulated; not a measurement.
{"formula": "IrAs3", "space_group": "Im-3", "property": "relaxed structure and ground state", "method": {"name": "vdW-DF3-opt2", "program": "VASP 6.6.1", "in_general": "The crystal is relaxed with density functional theory in VASP, a plane-wave PAW code, using vdW-DF3-opt2, a nonlocal van der Waals functional, with spin. DFT starts from a learned potential's guess (PET-MAD or PET-OMat) where that lies near the starting structure, and from the starting structure too where the guess goes far. A few collinear magnetic orders are tried wherever a moment survives, and the relaxation keeps the starting symmetry unless such an order lowers it. All this is at 0 K, for perfectly ordered crystals, without zero-point energy, spin–orbit coupling or a Hubbard U. VASP gives the energies, forces and stresses, and our own optimiser moves the atoms and the cell, with the stress corrected for the finite cutoff."}, "structure": {"cell": {"a": 8.545}, "sites": [["Ir", "8c", 0.25, 0.25, 0.25], ["As", "24g", 0, 0.1458, 0.3476]], "relaxed_in": "vdW-DF3-opt2", "starting_structure": "a measured one from the Crystallography Open Database", "before_relaxation": {"space_group": "Im-3", "cell": {"a": 8.467}, "sites": [["Ir", "8c", 0.25, 0.25, 0.25], ["As", "24g", 0, 0.1454, 0.3477]]}}, "values": {"volume_Å3_per_atom": 19.5, "density_g_per_cm3": 8.88, "formation_energy_eV_per_atom": -0.384, "band_gap_eV": 0.0, "magnetic_order": "none"}, "measured": ["Measured at an unlisted temperature: a = 8.467 Å (Acta Chemica Scandinavica A 28, 99, 1974; COD 9016517). The relaxed volume is 2.8% larger. In the measured cell, the relaxed fractional coordinates put every atom within 0.01 Å of its measured place."], "notes_on_the_results": {"notes": ["Relaxed IrAs₃: space group Im-3, 16 atoms in the primitive cell, 19.50 Å³ per atom, 8.88 g/cm³", "Neighbours: Ir has 6 As at 2.46 Å [IrAs₆ octahedron, angles 84 to 96°]. As has 2 Ir at 2.46 Å and 2 As at 2.49 and 2.60 Å.", "Formation energy: −0.384 eV per atom, from fcc Ir (space group Fm-3m) and grey As (space group R-3m).", "Magnetism: no moments survive from a start with parallel spins.", "Band gap (vdW-DF3-opt2): none, or under 0.05 eV, as the valence and conduction bands touch or nearly do. The density of states at the Fermi level, averaged over about 0.1 eV, is under 0.02 per eV per atom."]}, "run_times": {"this_calculation": ["VASP, vdW-DF3-opt2 single point, 2 runs (16 atoms): 38 s (3×3×3 k-mesh, spin-polarised, light settings) and 2.3 min (6×6×6 k-mesh) on 32 vCPUs.", "The learned potential PET-OMat, finite-difference Hessian to precondition DFT's relaxation (16 atoms): 6 s on 4 vCPUs (AMD EPYC).", "VASP, vdW-DF3-opt2 relaxation (16 atoms, 4×4×4 k-mesh, 3 steps): 3.9 min on 32 vCPUs (AMD EPYC).", "VASP, vdW-DF3-opt2 single point with band energies (16 atoms, 6×6×6 k-mesh, bands at 126 k-points): 6.6 min on 32 vCPUs (AMD EPYC).", "Together these used 7.2 vCPU-hours."]}}